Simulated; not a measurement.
{"formula": "Ba2In2Si3O10S", "space_group": "Pca2_1", "property": "Bader charges", "method": {"name": "r²SCAN, with Bader's analysis of the density", "program": "our DFT code", "known_error": "In our tests on over 100 crystals, our DFT code's and VASP's mean charges of an element differed by 0.01 e in the median, and by about 0.3 e at most, in perchlorates, where our DFT code's match a calculation with all the electrons."}, "notes": ["Sites are numbered by element in the order of the structure's list, and are given only where an element's atoms differ by 0.05 e or more.", "A Bader charge is not an oxidation state: in a salt it's usually smaller, and in an alloy it also counts how the atoms share the space.", "Our own script averages the atoms' charges, and gives any maximum of the density on a bond between two like atoms of a non-metal or metalloid to those atoms.", "The remaining notes are on the crystal's structure and ground state.", "The gap in r²SCAN is typically 20 to 30% too narrow, by our tests."], "values": {"mean_charges_e": {"Ba": 1.65, "In": 1.91, "Si": 3.31, "O": -1.59, "S": -1.14}, "charges_of_unlike_sites_e": {"In1": 1.94, "In2": 1.88, "O1": -1.55, "O2": -1.56, "O3": -1.7, "O4": -1.54, "O5": -1.59, "O6": -1.53, "O7": -1.7, "O8": -1.57, "O9": -1.63, "O10": -1.57}, "mean_basin_volumes_Å3": {"Ba": 24.8, "In": 12.6, "Si": 2.8, "O": 16.1, "S": 26.3}}, "structure": {"cell": {"a": 23.124, "b": 5.307, "c": 8.812}, "sites": [["Ba", "4a", 0.0936, 0.1276, 0], ["Ba", "4a", 0.2248, 0.1432, 0.3487], ["In", "4a", 0.0646, 0.1187, 0.5187], ["In", "4a", 0.1516, 0.5443, 0.6792], ["Si", "4a", 0.0121, 0.6284, 0.7426], ["Si", "4a", 0.1071, 0.6213, 0.3047], ["Si", "4a", 0.2037, 0.6197, 0.0543], ["O", "4a", 0.0114, 0.7655, 0.9066], ["O", "4a", 0.0141, 0.8249, 0.6029], ["O", "4a", 0.0503, 0.5175, 0.2154], ["O", "4a", 0.0633, 0.4162, 0.7328], ["O", "4a", 0.1067, 0.9221, 0.3237], ["O", "4a", 0.1164, 0.4535, 0.4569], ["O", "4a", 0.1609, 0.5258, 0.1963], ["O", "4a", 0.1776, 0.4781, 0.905], ["O", "4a", 0.2032, 0.9204, 0.0502], ["O", "4a", 0.2352, 0.4807, 0.5901], ["S", "4a", 0.1532, 0.0051, 0.6746]], "relaxed_in": "r²SCAN", "starting_structure": "a calculated one from the Materials Project"}, "ground_state": {"method": "r²SCAN", "program": "our DFT code", "energy_above_hull_meV_per_atom": 0, "magnetic_order": "none"}, "run_times": {"this_property": ["Our DFT code, r²SCAN single point with Bader charges (72 atoms, 48 k-points): 2.0 min on 16 vCPUs (AMD EPYC)."]}}